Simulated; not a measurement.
{"formula": "RbTmO2", "space_group": "R-3m", "property": "relaxed structure and formation energy", "method": {"name": "r²SCAN", "program": "our DFT code", "known_error": "On compounds of trivalent lanthanides with 4f in the core in our tests, it missed measured volumes by 1.5% and five formation enthalpies by 0.1 eV per atom on average. Its competing phases and elements may have used any of our builds. Put on one zero, their energies agreed within 0.13 meV per atom in nine of ten, but about one magnetic run in fifty ended in another state."}, "notes": ["A learned potential took the relaxation's first steps, and DFT finished it. No distortion of lower symmetry was looked for, except any that an order of spins or orbitals brings, so the crystal may be unstable against one.", "The hull is built from a list of measured and predicted phases of these elements, in the same method. Most of those were relaxed by a learned potential and then loosely by DFT, which in a few left the potential's cell as it was.", "The formation energy is relative to bcc Rb, hcp Tm (taken without spin, though weak 5d moments would lower that metal by about 25 meV per atom in r²SCAN with 4f frozen) and O₂ molecules.", "Tm is calculated as trivalent, with its 4f electrons held in the core, so their moment and levels are left out. Its PAW file is pslibrary's, regenerated with an added f projector that was set by agreement with VASP.", "Holding 4f in the core leaves false steps in formation energy from one lanthanide to the next. In our tests against measurement, and relative to La₂O₃, the sesquioxides in plain r²SCAN are bound too weakly by 0.4 eV for each Pr, 0.25 for Nd and 0.1 for Sm, and too strongly by up to 0.1 for Tb to Er and 0.2 for Tm. Gd's and Lu's, with 4f in the valence, are 0.15 and 0.2 too weak on that scale. The steps are smaller in alloys. The energy above the hull mostly cancels these steps. A frozen 4f shell overstates the lanthanides' contraction. In our r²SCAN tests against measured cells, insulators' volumes were typically 2% too large with Pr or Nd and 1 to 2% too small with Dy to Tm, against 0.5% too large with Y, La or Lu. Tm's empty 4f level may really lie below the conduction band, and narrow the gap.", "The gap in r²SCAN is usually too narrow, unless a real 4f level lies inside it."], "caution": "Some of these results are doubtful; see the notes after them.", "values": {"formation_energy_eV_per_atom": -3.037, "energy_above_hull_meV_per_atom": 0, "band_gap_eV": 4.17, "gap_is_direct": false, "least_direct_gap_eV": 4.38, "density_g_per_cm3": 7.27, "volume_Å3_per_atom": 16.35, "magnetic_order_without_4f_moments": "none", "dimensions_of_bonding": 3, "is_polar": false, "nearest_neighbours_Å": {"Tm–O": 2.27, "Rb–O": 2.89}, "neighbours": {"Rb": "6 O at 2.89 Å", "Tm": "6 O at 2.27 Å [TmO₆ octahedron, angles 82 to 98°]", "O": "3 Tm at 2.27 Å and 3 Rb at 2.89 Å"}, "shortest_distances_of_other_pairs_Å": {"Rb–Rb": 3.41, "Tm–Tm": 3.41, "Rb–Tm": 3.79}, "lowest_mixture_of_other_formulas": [{"formula": "Tm2O3", "space_group": "Ia-3", "share_of_atoms": 0.5, "formation_energy_eV_per_atom": -4.015, "structure_is_from": "the Materials Project"}, {"formula": "Rb5TmO4", "space_group": "P2_1/c", "share_of_atoms": 0.5, "formation_energy_eV_per_atom": -1.853, "structure_is_by_analogy": true}], "energy_above_that_mixture_meV_per_atom": -103}, "measured": ["Measured at an unlisted temperature: a = 3.440 Å and c = 19.400 Å (Seeger and Hoppe, Zeitschrift für anorganische und allgemeine Chemie 365, 22, 1969; COD 1528051). The relaxed volume is 1.3% smaller. In the measured cell, the relaxed fractional coordinates put every atom within 0.03 Å of its measured place.", "Measured: volume 16.57 Å³/atom (diffraction)."], "structure": {"cell": {"a": 3.413, "c": 19.455}, "sites": [["Rb", "3a", 0, 0, 0], ["Tm", "3b", 0, 0, 0.5], ["O", "6c", 0, 0, 0.2244]], "relaxed_in": "r²SCAN", "before_relaxation": {"source": "a measured one from the Crystallography Open Database", "space_group": "R-3m", "cell": {"a": 3.44, "c": 19.4}, "sites": [["Rb", "3a", 0, 0, 0], ["Tm", "3b", 0, 0, 0.5], ["O", "6c", 0, 0, 0.223]]}}, "notes_on_the_results": {"notes": ["Through its 6 O, Tm shares edges with 6 Tm. That count leaves out Rb.", "Another structure of this formula, one built by analogy with a form of CsTmO₂, in space group P6_3/mmc, lies 2 meV per atom below the crystal, which counts as a tie, and has nearly the same volume.", "The relaxed crystal is itself among the listed phases, one from the Materials Project, and the Materials Project or the COD lists a sample in its space group.", "No moments survive from a start with parallel spins.", "The band gap is indirect, from Γ to the zone-boundary point k = (0, 0.5, 1). The least direct gap lies at the zone-boundary point k = (0, 0.5, 1). Here k is in the reciprocal axes of the conventional cell."]}, "run_times": {"relaxation_and_ground_state": ["Our DFT code, r²SCAN single point, 2 runs (4 atoms): 7 s (196 k-points, spin-polarised) and 7 s (722 k-points) on 4 vCPUs (AMD EPYC).", "Our DFT code, r²SCAN relaxation (4 atoms, 196 k-points, 6 steps): 11 s on 4 vCPUs (AMD EPYC).", "Our DFT code, r²SCAN single point with band energies, 2 runs (4 atoms, 196 k-points): 6 s (bands at 19 k-points) and 7 s (bands at 99 k-points) on 4 vCPUs.", "Together these used 2.5 vCPU-minutes."]}}